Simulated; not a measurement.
{"formula": "Tm3B5O12", "space_group": "Pmna", "property": "point defect", "of": {"defect": "interstitial H"}, "method": {"name": "HSE06 supercell at one k-point, with the atoms held where r²SCAN left them after a search in PBEsol, and corrected for its size", "program": "VASP 6.6.1, with our DFT code for the band gap and the permittivities, and pydefect 0.10.1 for the correction", "known_error": "Hydrogen's levels were 0.09 eV from measured ones on average in eight semiconductors, though in wide gaps it came out deep where a shallow state is also seen."}, "notes": ["Charges from +1 to −1 were calculated, in a supercell of 160 atoms whose images lie 9.1 Å apart. There, at one mean-value k-point, away from Γ, VASP relaxed eleven defect structures with PBEsol, and then, with r²SCAN, the best at each charge that the defect held. A relaxation stops, often at its first step in the second functional, once it is predicted to gain under 4 meV more in the first or 8 meV in the second, and that gain is counted. One that runs out of steps may have up to 50 meV left. The size correction (after Kumagai and Oba) uses a static permittivity of 9.5 to 9.9 by axis.", "Only its likeliest places were calculated, so a lower one may have been missed. Only the nearest neighbours are listed, so longer bonds may be left out.", "The remaining notes are on the crystal's structure and ground state.", "The measured crystal that matches it was made under high pressure, and may be only metastable at normal pressure.", "Tm is calculated as trivalent, with its 4f electrons held in the core, so their moment and levels are left out. Its PAW file is pslibrary's, regenerated with an added f projector that was set by agreement with VASP.", "The gap in r²SCAN is usually too narrow, but the 4f levels that are left out, above all Pr's and Tb's, can really lie inside a wide gap, and make the real one narrower still."], "caution": "Some of these results are doubtful; see the notes after them.", "structure": {"cell": {"a": 12.738, "b": 4.569, "c": 12.42}, "sites": [["Tm", "4e", 0.1323, 0, 0], ["Tm", "8i", 0.1354, -0.0019, 0.3065], ["B", "4f", 0.3384, 0.5, 0], ["B", "4h", 0, 0.4567, 0.6263], ["B", "4h", 0, 0.4626, 0.8506], ["B", "8i", 0.2019, 0.4678, 0.1509], ["O", "4g", 0.25, 0.3402, 0.25], ["O", "4h", 0, 0.2417, 0.9301], ["O", "4h", 0, 0.2399, 0.3602], ["O", "4h", 0, 0.3034, 0.7386], ["O", "8i", 0.095, 0.3392, 0.1452], ["O", "8i", 0.0959, 0.3346, 0.5743], ["O", "8i", 0.2042, 0.2212, 0.8483], ["O", "8i", 0.2332, 0.3085, 0.4356]], "relaxed_in": "r²SCAN", "starting_structure": "a measured one from the Crystallography Open Database"}, "values": {"host_band_gap_eV": 7.17, "stable_charges": [1, -1], "transition_levels": [{"charges": "+1/-1", "above_valence_band_eV": 5.09, "below_conduction_band_eV": 2.08}]}, "ground_state": {"method": "r²SCAN", "program": "our DFT code", "energy_above_hull_meV_per_atom": 5, "magnetic_order_without_4f_moments": "none"}, "notes_on_the_results": {"notes": ["VASP then ran HSE06 on three of the defect's structures and on the perfect cell, with the atoms held. Those are the states that were stable in r²SCAN or might become so, and the hybrid hasn't tested any other charge. The valence-band top is the perfect cell's highest level, moved by r²SCAN's step from its k-point to the true top, and the gap of 7.2 eV is HSE06's by our DFT code. The 4f electrons of Tm are held in the core, so any band edge, level or trapping that they would bring is left out.", "As the Fermi level rises through the gap, the defect's charge goes from +1 to −1. (+1/−1) lies 5.09 eV above the valence-band top and 2.08 eV below the conduction-band bottom. It takes more than one electron at once (negative U), and there the charge 0 lies 1.18 eV higher.", "Counting from the valence-band top, the study from r²SCAN's energies, in the same gap, has (+1/−1) at 5.04 eV.", "At a charge of +1, it has 1 O at 1.08 Å. At a charge of −1, it has 2 Tm at 2.04 Å, 4 O at 2.14 to 2.19 Å and 2 B at 2.45 Å.", "HSE06 often makes so wide a gap too narrow, by a few tenths of an eV or, in the widest, by over 2 eV, so levels may lie further from one edge or both than is given, and one just inside the true gap may be missed."]}, "run_times": {"this_property": ["Our DFT code, r²SCAN single point (80 atoms, 12 k-points): 53 s on 16 vCPUs (Intel Xeon).", "Our DFT code, HSE06 single point with band energies (80 atoms, 8 k-points, bands at 2 k-points): 10 min on 32 vCPUs (Intel Xeon).", "Our DFT code, r²SCAN single point with band energies (80 atoms, 32 k-points, bands at 4 k-points): 40 s on 16 vCPUs (Intel Xeon).", "Our DFT code, r²SCAN DFPT Γ-point phonons, permittivity and Born charges with their ground state (80 atoms, 12 k-points): 76 min on 16 vCPUs (Intel Xeon).", "pydefect, finite-size charge corrections, 14 runs: 3 to 4 s each on 4 vCPUs (AMD EPYC), summing to 47 s.", "Its runs, timed or not, include those on the perfect crystal, and the semilocal search for the defect's structures."]}}